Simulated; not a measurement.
{"material": "amorphous Hf₂Si₂O₅N₂", "defect": "interstitial N", "method": "These results are calculated by density functional theory, in the hybrid HSE06 unless a key names another functional. The film is modelled by 6 periodic cells, with no surface, which were chosen from 12 for a low energy, a wide gap and few dangling bonds. First the learned potential PET-MAD-S 1.6 quenched them from the melt at about 70 K/ps, with springs to keep hot anions from pairing. r²SCAN then aged each by keeping whichever of over 100 local disturbances lowered it, and r²SCAN+rVV10 relaxed it to zero stress. Plain r²SCAN then relaxed its atoms once more. Each site is a random hollow of a cell. The film only relaxes about the defect, and isn't melted or annealed with it. The search can move the defect by a bond or more, and to another place at each charge. Our plane-wave PAW DFT code relaxed each charge at fixed volume and spin, first in r²SCAN (500 eV) from distorted starts and from the neighbouring charges' structures, and then in HSE06 (450 eV) from the best of those, at Γ. Spin–orbit coupling and zero-point motion are left out. Charged cells have Kumagai and Oba's correction, and vertical levels that of Gake et al., both in our own code, with the film's dielectric constants from perturbation theory in r²SCAN, at Γ in one to three of its cells.", "known_error": "In our tests, mostly on vacancies, H and main-group guests in oxides and nitrides, a site's thermodynamic level in HSE06 moved by 0.05 eV in VASP at the same structures (root mean square), by 0.2 in a cell four times as large, and by 0.2 with 60% more starts, which moved a mean of six sites by 0.1. Most hardly moved, and a few by 1 eV or more. Those starts moved HSE06's vertical levels by 0.4 eV, and formation energies in both HSE06 and r²SCAN by 0.2, apart from two sites in Si₃N₄. Where we compared them, HSE06's gaps of such cells lay from about 1.5 eV under measured ones (SiO₂ and AlN) to about 1 over (Nb₂O₅), so whether a level near an edge is in a real film's gap isn't settled.", "check_against_measurements": "We found no measured level of an identified defect in an amorphous nitride. In HSE06, eleven vertical levels in amorphous oxides were 0.9 eV from measured absorption, photoemission and detrapping energies (root mean square), which misses our bar of 0.6, though an absorption also has the attraction that these leave out. The error in a change was 1.2 eV, against 2.1 for predicting none. HSE06's thermodynamic levels in two silicate glasses failed against redox potentials in melts: under 80% of pairs were in order, and changes were worse than predicting none. A melt compensates each charge and these cells don't, and the errors follow the defect's charge, by about 1 eV for each unit.", "definitions": "A level is the Fermi level at which two relaxed charges are equal in energy, whatever barrier lies between them. A vertical level keeps the atoms of its first charge, and has no attraction between electron and hole. Each method's edges are its own highest filled and lowest empty levels of the same cell with nothing added. They can be tail states, and they and the film's own traps can lie on the miscoordinated atoms that a fast quench leaves. U is the level at which a charge gains an electron less that at which it loses one. It is given only at sites where every carrier is on or beside the defect, so its mean needn't be the difference of the mean levels. A carrier counts as spread if under about half of it lies in a sphere of 15 atoms' volume. So small a cell can't hold a shallow, hydrogen-like state. A state with no unpaired electron is spin-restricted. Each method has its own state of each charge, which is the lowest that it found, except that one with a spread carrier has to be 0.7 eV lower to count, and one with a carrier trapped elsewhere 0.5 eV. Charges that weren't tried can be lower, as the film itself can trap further carriers. A bond is any contact within 0.45 Å of the covalent radii's sum that no third atom bridges at over 80°. Formation energies have the Fermi level at the method's own valence edge, and exchange atoms with N₂ molecules. They leave out what the glass itself gained, where undoing the defect shows a gain. An atom's spin or share is that in its Voronoi cell.", "charges_tried": ["+1", "0", "−1", "−2", "−3"], "site": "2 of 6", "place_angstrom": [4.45, 7.48, 7.04], "the_host_cells_atoms_by_number_of_bonds_in_r2scan": {"Hf": {"5": 5, "6": 8, "7": 7}, "N": {"3": 13, "4": 7}, "O": {"2": 19, "3": 27, "4": 4}, "Si": {"4": 20}}, "structure_before_relaxing_made_from_the_r2scan_host": {"lattice_angstrom": [[11.455, 0.449, -0.121], [0.453, 11.034, -0.232], [-0.119, -0.224, 11.105]], "positions_angstrom": {"Hf1": [3.42, 9.98, 8.93], "Hf2": [8.61, 2.33, 2.65], "Hf3": [7.91, 3.06, 6.14], "Hf4": [0.25, 1.92, 4.17], "Hf5": [-0.2, 7.0, 1.95], "Hf6": [10.84, 3.93, 0.81], "Hf7": [9.55, 0.52, 7.88], "Hf8": [0.76, 9.98, 2.59], "Hf9": [3.11, 8.39, 0.63], "Hf10": [9.37, 10.28, 3.95], "Hf11": [5.69, 11.09, 10.83], "Hf12": [2.98, 0.39, 5.94], "Hf13": [1.41, 6.32, 4.52], "Hf14": [5.5, 1.24, 3.21], "Hf15": [6.29, 0.53, 7.94], "Hf16": [3.27, 5.1, 10.76], "Hf17": [2.29, 0.94, 0.86], "Hf18": [9.76, 4.88, 4.41], "Hf19": [0.36, 7.86, 10.0], "Hf20": [6.05, 4.34, 3.21], "N21": [8.46, 10.96, 8.68], "N22": [3.08, 7.4, 5.21], "N23": [2.16, 9.98, 4.39], "N24": [2.19, 0.65, 9.81], "N25": [6.29, 5.25, 1.44], "N26": [8.78, 5.88, 8.66], "N27": [7.44, 10.06, -0.13], "N28": [10.71, 1.06, 9.57], "N29": [4.09, 0.1, 4.29], "N30": [2.78, 10.25, 1.85], "N31": [2.93, 9.82, 6.92], "N32": [2.13, 4.4, 4.07], "N33": [8.01, 3.86, 4.06], "N34": [10.63, 3.36, 5.56], "N35": [4.58, 7.02, 0.16], "N36": [9.26, 3.08, 7.87], "N37": [-0.98, 0.41, 3.71], "N38": [7.49, 3.8, 10.07], "N39": [7.73, 6.61, -0.03], "N40": [6.3, 3.1, 7.65], "O41": [0.54, 2.04, 8.01], "O42": [11.2, 4.92, 7.79], "O43": [0.82, 2.33, 11.0], "O44": [6.53, 8.11, 1.75], "O45": [3.91, 3.89, 6.26], "O46": [6.66, 2.59, 2.12], "O47": [4.42, 1.39, 6.95], "O48": [11.1, 9.52, 8.19], "O49": [9.49, 1.88, 0.83], "O50": [5.96, 2.63, 5.14], "O51": [1.79, 2.24, 2.57], "O52": [4.78, 4.09, 9.86], "O53": [4.21, 9.72, 10.9], "O54": [8.69, 5.34, 6.08], "O55": [2.98, 4.32, 1.33], "O56": [10.85, 6.48, 3.82], "O57": [11.58, 5.56, 1.39], "O58": [7.63, 0.85, 3.7], "O59": [8.05, 1.13, 6.52], "O60": [10.55, 3.53, 2.95], "O61": [0.82, 8.05, 5.99], "O62": [8.17, 8.98, 4.8], "O63": [8.71, 8.35, 9.28], "O64": [10.08, 4.25, 10.18], "O65": [1.64, 4.99, 6.46], "O66": [6.53, 10.06, 6.5], "O67": [4.14, 8.42, 3.0], "O68": [2.09, 8.86, 9.95], "O69": [10.26, 7.17, 10.86], "O70": [8.84, 4.33, 1.4], "O71": [5.84, 1.65, 9.82], "O72": [10.96, 9.1, 3.27], "O73": [1.96, 2.2, 5.59], "O74": [1.64, 7.04, 2.75], "O75": [5.02, 5.92, 3.86], "O76": [0.81, 6.73, 8.41], "O77": [0.7, 11.24, 0.86], "O78": [10.0, 7.54, 6.67], "O79": [10.16, 10.33, -0.39], "O80": [4.31, 3.11, 3.25], "O81": [2.22, 4.58, 9.08], "O82": [7.4, 7.52, 6.89], "O83": [6.23, 10.66, 1.88], "O84": [4.2, 1.37, 1.28], "O85": [5.68, 8.14, 5.05], "O86": [5.38, 10.52, 8.83], "O87": [10.32, 10.22, 5.98], "O88": [8.74, 9.53, 2.18], "O89": [1.95, 6.81, -0.15], "O90": [0.68, 8.61, 1.0], "Si91": [4.51, 7.39, 4.28], "Si92": [2.3, 8.82, 5.71], "Si93": [6.16, 6.86, 0.78], "Si94": [6.97, 8.68, 5.82], "Si95": [10.39, 0.79, 0.0], "Si96": [8.6, 9.83, 9.92], "Si97": [8.82, 6.91, 10.03], "Si98": [7.32, 9.5, 1.47], "Si99": [8.88, 4.2, 9.13], "Si100": [0.72, 1.46, 9.56], "Si101": [10.81, 3.46, 7.26], "Si102": [5.08, 2.83, 6.51], "Si103": [8.71, 6.62, 7.13], "Si104": [3.57, 9.97, 3.29], "Si105": [2.44, 3.81, 5.62], "Si106": [7.65, 4.93, 0.45], "Si107": [1.17, 5.21, 8.08], "Si108": [10.91, 8.87, 6.72], "Si109": [6.04, 3.24, 9.4], "Si110": [2.82, 3.57, 2.73], "N111": [4.45, 7.48, 7.04]}}, "gap_in_hse06_ev": 4.17, "gap_in_r2scan_ev": 3.25, "levels": [{"charges": "+1/0", "above_valence_edge_in_hse06_ev": 1.73, "below_conduction_edge_in_hse06_ev": 2.44, "above_valence_edge_in_r2scan_ev": 0.76}, {"charges": "0/−1", "above_valence_edge_in_hse06_ev": 0.95, "below_conduction_edge_in_hse06_ev": 3.22, "above_valence_edge_in_r2scan_ev": 0.45}, {"charges": "−1/−2", "above_valence_edge_in_hse06_ev": 4.11, "below_conduction_edge_in_hse06_ev": 0.06, "above_valence_edge_in_r2scan_ev": 3.18}, {"charges": "−2/−3", "above_valence_edge_in_hse06_ev": 1.69, "below_conduction_edge_in_hse06_ev": 2.48, "above_valence_edge_in_r2scan_ev": 1.21}, {"charges": "+1/−1", "above_valence_edge_in_hse06_ev": 1.34, "below_conduction_edge_in_hse06_ev": 2.83, "above_valence_edge_in_r2scan_ev": 0.61}, {"charges": "−1/−3", "above_valence_edge_in_hse06_ev": 2.9, "below_conduction_edge_in_hse06_ev": 1.27, "above_valence_edge_in_r2scan_ev": 2.19}], "vertical_levels": [{"from_charge": "0", "to_charge": "−1", "above_valence_edge_in_hse06_ev": 2.05, "below_conduction_edge_in_hse06_ev": 2.12}, {"from_charge": "−1", "to_charge": "0", "above_valence_edge_in_hse06_ev": 0.02, "below_conduction_edge_in_hse06_ev": 4.16}, {"from_charge": "−2", "to_charge": "−1", "above_valence_edge_in_hse06_ev": 0.25, "below_conduction_edge_in_hse06_ev": 3.92}, {"from_charge": "−2", "to_charge": "−3", "above_valence_edge_in_hse06_ev": 3.84, "below_conduction_edge_in_hse06_ev": 0.33}, {"from_charge": "−3", "to_charge": "−2", "above_valence_edge_in_hse06_ev": 0.62, "below_conduction_edge_in_hse06_ev": 3.55}], "u_by_charge_in_hse06_ev": {"0": -0.78, "−1": 3.16, "−2": -2.42}, "states_in_hse06": [{"charge": "+1", "unpaired_electrons": 0, "carriers": "on or beside the defect", "lowest_of_the_charges_tried_at_fermi_levels": "below 1.34 eV", "formation_energy_in_hse06_ev": -0.04, "formation_energy_in_r2scan_ev": 0.68, "correction_included_in_hse06_ev": 0.14, "bonds_of_the_added_N": "Si at 1.66, Hf at 2.05, Hf at 2.08 Å", "N_atoms_that_moved_over_1.2_angstrom_and_may_have_moved_the_defect": 2, "new_bonds_between_anions": ["N23–N31 at 1.49 Å", "N31–N37 at 1.45 Å"], "other_minima": [{"uncorrected_energy_over_this_in_hse06_ev": 0.08, "unpaired_electrons": 0}, {"uncorrected_energy_over_this_in_hse06_ev": 0.36, "unpaired_electrons": 2}], "unpaired_electrons_tried_in_either_method": [0, 2], "starts": {"HSE06": 3, "r²SCAN": 33}, "largest_force_ev_per_angstrom": 0.036, "relaxed_positions_of_atoms_that_moved_over_0.15_angstrom": {"Hf2": [8.51, 2.48, 2.61], "Hf3": [8.0, 2.8, 5.92], "Hf4": [0.45, 2.0, 4.22], "Hf8": [0.83, 9.69, 2.52], "Hf10": [9.46, 10.4, 4.17], "Hf12": [2.76, 0.49, 6.01], "Hf14": [5.02, 1.37, 3.11], "Hf16": [3.44, 5.16, 10.71], "Hf19": [0.45, 7.73, 9.98], "N23": [2.11, 9.75, 4.41], "N27": [7.36, 10.21, 0.03], "N29": [3.89, 0.16, 4.37], "N31": [1.37, 10.99, 4.77], "N32": [2.09, 4.55, 4.02], "N33": [7.94, 4.04, 3.97], "N35": [4.73, 7.15, 0.2], "N37": [-0.3, 0.1, 4.23], "N40": [6.35, 2.99, 7.54], "O41": [0.46, 1.87, 7.97], "O42": [11.33, 4.79, 7.8], "O44": [6.79, 8.19, 1.85], "O45": [4.08, 3.99, 6.1], "O46": [6.56, 2.43, 2.27], "O48": [11.11, 9.42, 8.34], "O50": [5.94, 2.45, 5.03], "O52": [4.89, 4.22, 9.7], "O53": [4.07, 9.92, 10.94], "O58": [8.62, 1.45, 4.3], "O59": [7.96, 0.94, 6.66], "O62": [8.23, 9.07, 4.91], "O63": [8.56, 8.38, 9.4], "O72": [10.55, 9.15, 2.97], "O73": [2.03, 2.43, 5.61], "O74": [1.43, 7.39, 2.89], "O77": [0.64, 11.13, 0.98], "O79": [10.03, 10.33, -0.22], "O80": [4.19, 3.25, 3.24], "O83": [5.84, 10.68, 1.9], "O84": [4.05, 1.53, 1.24], "O87": [10.38, 10.19, 6.14], "O88": [8.28, 10.46, 2.55], "O89": [2.12, 6.8, -0.17], "O90": [0.66, 8.49, 0.89], "Si92": [2.36, 8.71, 5.84], "Si93": [6.29, 6.94, 0.85], "Si96": [8.5, 9.86, 10.05], "Si98": [7.17, 9.76, 1.64], "Si105": [2.57, 3.98, 5.56], "Si110": [2.72, 3.72, 2.65], "N111": [2.95, 9.81, 6.93]}}, {"charge": "0", "unpaired_electrons": 1, "carriers": "on or beside the defect", "formation_energy_in_hse06_ev": 1.69, "formation_energy_in_r2scan_ev": 1.45, "bonds_of_the_added_N": "Si at 1.67, Hf at 2.09, Hf at 2.09 Å", "N_atoms_that_moved_over_1.2_angstrom_and_may_have_moved_the_defect": 2, "new_bonds_between_anions": ["N23–N31 at 1.36 Å"], "atoms_with_most_spin": [{"atom": "N31", "spin": 0.49, "from_the_added_atom_angstrom": 3.0, "bonds": "N at 1.36, Hf at 2.13, Hf at 2.22, Hf at 2.37 Å"}, {"atom": "N23", "spin": 0.21, "from_the_added_atom_angstrom": 2.7, "bonds": "N at 1.36, Si at 1.81, Si at 1.87, Hf at 2.36 Å"}, {"atom": "N37", "spin": 0.15, "from_the_added_atom_angstrom": 5.3, "bonds": "Hf at 2.09, Hf at 2.17, Hf at 2.27, Hf at 2.33 Å"}], "other_minima": [{"uncorrected_energy_over_this_in_hse06_ev": 2.02, "unpaired_electrons": 1, "carriers": "some trapped elsewhere in the film"}], "unpaired_electrons_tried_in_either_method": [1, 3], "starts": {"HSE06": 2, "r²SCAN": 36}, "largest_force_ev_per_angstrom": 0.034, "relaxed_positions_of_atoms_that_moved_over_0.15_angstrom": {"N23": [2.16, 9.74, 4.36], "N31": [1.64, 10.99, 4.48], "N37": [-1.15, 0.42, 3.6], "O73": [2.03, 2.34, 5.63], "Si92": [2.37, 8.71, 5.84], "N111": [2.93, 9.86, 6.91]}}, {"charge": "−1", "unpaired_electrons": 0, "carriers": "on or beside the defect", "lowest_of_the_charges_tried_at_fermi_levels": "above 1.34 eV and below 2.90 eV", "formation_energy_in_hse06_ev": 2.65, "formation_energy_in_r2scan_ev": 1.9, "correction_included_in_hse06_ev": 0.03, "bonds_of_the_added_N": "Si at 1.67, Hf at 2.08, Hf at 2.12 Å", "N_atoms_that_moved_over_1.2_angstrom_and_may_have_moved_the_defect": 2, "new_bonds_between_anions": ["N23–N31 at 1.44 Å"], "other_minima": [{"uncorrected_energy_over_this_in_hse06_ev": 2.92, "unpaired_electrons": 0}], "unpaired_electrons_tried_in_either_method": [0, 2], "starts": {"HSE06": 2, "r²SCAN": 31}, "largest_force_ev_per_angstrom": 0.016, "relaxed_positions_of_atoms_that_moved_over_0.15_angstrom": {"Hf4": [0.27, 1.76, 4.23], "N23": [2.22, 9.73, 4.33], "N31": [1.67, 11.05, 4.43], "N37": [-1.24, 0.43, 3.55], "O73": [2.02, 2.36, 5.67], "N111": [2.92, 9.86, 6.91]}}, {"charge": "−2", "unpaired_electrons": 1, "carriers": "on or beside the defect", "formation_energy_in_hse06_ev": 6.75, "formation_energy_in_r2scan_ev": 5.08, "correction_included_in_hse06_ev": 0.33, "bonds_of_the_added_N": "Si at 1.69, Hf at 2.06, Hf at 2.08 Å", "N_atoms_that_moved_over_1.2_angstrom_and_may_have_moved_the_defect": 2, "atoms_with_most_spin": [{"atom": "N31", "spin": 0.87, "from_the_added_atom_angstrom": 3.1, "bonds": "Hf at 2.13, Hf at 2.41, Hf at 2.47 Å"}], "unpaired_electrons_tried_in_either_method": [1], "starts": {"HSE06": 1, "r²SCAN": 30}, "largest_force_ev_per_angstrom": 0.017, "relaxed_positions_of_atoms_that_moved_over_0.15_angstrom": {"Hf4": [0.11, 1.76, 4.56], "Hf7": [9.79, 0.51, 7.66], "Hf12": [2.64, 0.38, 6.0], "N21": [8.56, 10.99, 8.57], "N29": [3.94, 0.17, 4.33], "N31": [0.65, 11.61, 6.11], "N32": [2.25, 4.5, 4.06], "N34": [10.63, 3.59, 5.64], "N37": [-1.11, 0.34, 3.65], "N40": [6.26, 2.92, 7.68], "O41": [0.63, 2.34, 8.17], "O42": [11.2, 5.09, 7.83], "O47": [4.25, 1.32, 6.96], "O50": [5.94, 2.48, 5.19], "O59": [8.31, 1.2, 6.37], "O62": [8.09, 8.82, 4.65], "O66": [6.7, 10.12, 6.43], "O73": [2.0, 2.36, 5.56], "O85": [5.6, 8.15, 5.21], "O87": [10.19, 10.0, 5.91], "Si101": [10.83, 3.6, 7.34], "Si102": [5.01, 2.69, 6.53], "N111": [2.96, 9.71, 6.95]}}, {"charge": "−3", "unpaired_electrons": 0, "lowest_of_the_charges_tried_at_fermi_levels": "above 2.90 eV", "formation_energy_in_hse06_ev": 8.45, "formation_energy_in_r2scan_ev": 6.29, "correction_included_in_hse06_ev": 0.66, "bonds_of_the_added_N": "Si at 1.69, Hf at 2.08, Hf at 2.09 Å", "N_atoms_that_moved_over_1.2_angstrom_and_may_have_moved_the_defect": 2, "unpaired_electrons_tried_in_either_method": [0], "starts": {"HSE06": 2, "r²SCAN": 18}, "largest_force_ev_per_angstrom": 0.043, "relaxed_positions_of_atoms_that_moved_over_0.15_angstrom": {"Hf4": [0.0, 1.73, 4.71], "Hf7": [9.68, 0.61, 7.7], "N31": [-0.02, 12.15, 6.31], "N34": [10.82, 3.89, 5.55], "N37": [-1.18, 0.33, 3.64], "O41": [0.88, 2.34, 8.25], "O53": [4.27, 9.59, 10.83], "O54": [8.55, 5.36, 6.03], "O60": [10.5, 3.38, 3.03], "O62": [8.05, 8.84, 4.68], "O85": [5.59, 8.08, 5.26], "O87": [10.11, 10.06, 5.94], "Si101": [10.95, 3.26, 7.21], "N111": [2.93, 9.84, 6.91]}}]}